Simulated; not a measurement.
{"formula": "RbSrPdF6", "space_group": "Imma", "property": "effective masses", "method": {"name": "r²SCAN without spin–orbit coupling or phonons, as the bare bands' conductivity masses, averaged over each edge's carriers at 300 K", "program": "The DFT code and BoltzTraP2 26.3.1"}, "notes": ["A carrier's mass is the harmonic mean over directions.", "The distance to the next band is the least at one k-point, among the states within 0.1 eV of the edge.", "The moments are held in their order, which a real crystal may have lost at 300 K. Another order, even of nearly the same energy, can halve or double a heavy mass.", "Values are capped at 50 mₑ. A heavier mass is only rough, and the interpolation's noise can make it far too light.", "Coordinates of k are in the reciprocal axes of the conventional cell.", "The remaining notes are on the crystal's structure and ground state.", "r²SCAN can choose the wrong magnetic order, or give one to a crystal that really has none."], "caution": "Some of these results are doubtful; see the notes after them.", "values": {"electron_mass_mₑ": 3.7, "electron_masses_by_direction_mₑ": {"along b": 2.6, "along c": 3.7, "along a": 6.4}, "electron_density_of_states_mass_mₑ": 5.2, "effective_density_of_conduction_states_at_300_K_per_cm3": 2.9e+20, "conduction_bottom_at": "near k = (0.5, 0.5, 0.49)", "distance_to_the_next_conduction_band_of_its_spin_eV": 0.0, "hole_mass_mₑ": 4.6, "hole_masses_by_direction_mₑ": {"along b": 1.6, "along c": "over 50", "along a": "over 50"}, "hole_density_of_states_mass_mₑ": 12, "effective_density_of_valence_states_at_300_K_per_cm3": 1e+21, "valence_top_at": "zone-boundary point k = (0, 0.5, 0.5)", "distance_to_the_next_valence_band_of_its_spin_eV": 0.66}, "structure": {"cell": {"a": 7.824, "b": 7.9, "c": 10.153}, "sites": [["Rb", "4e", 0, 0.25, 0.657], ["Sr", "4c", 0.25, 0.25, 0.25], ["Pd", "4a", 0, 0, 0], ["F", "4e", 0, 0.25, 0.0843], ["F", "4e", 0, 0.25, 0.3807], ["F", "16j", 0.1764, 0.0351, 0.8661]], "relaxed_in": "r²SCAN", "starting_structure": "a calculated one from the Alexandria database"}, "ground_state": {"method": "r²SCAN", "program": "dft", "energy_above_hull_meV_per_atom": 46, "magnetic_order": "antiferromagnetic"}, "notes_on_the_results": {"notes": ["Holes, whose edge lies at the zone-boundary point k = (0, 0.5, 0.5): 1.60 mₑ along b, 50 along c and 90 along a, with a harmonic mean of 4.58. Their density-of-states mass, with all bands and valleys, is 11.8 mₑ. At the edge's own wavevector, the next band of its spin lies 0.78 eV lower. Among the states within 0.1 eV of the edge, that vertical distance falls to about 0.66 eV.", "HSE06 puts the valence top at zone-boundary point k = (0.5, 0.5, 0), so the holes' masses may differ from these.", "The gap of these bands, 1.55 eV, is well under HSE06's, 3.32, so their edges may be other states than the real ones, or have other shapes.", "The remaining notes are on the crystal's structure and ground state.", "Without a U, the gap in r²SCAN of a compound with moments on an open d shell can be several times too narrow."], "on_the_method": {"known_error": "We have no test on magnets or on bands as narrow as its electrons' and holes', whose masses depend strongly on the functional, and whose real carriers often hop as small polarons."}}, "run_times": {"this_property": ["r²SCAN single point with band energies, 6 runs (18 atoms, 5×5×5 k-mesh, spin-polarised): from 14 s (bands at 57 k-points) to 64 s (bands at 320 k-points) on 16 vCPUs, summing to 4.1 min.", "BoltzTraP2, band interpolation and Boltzmann transport (18 atoms, 6 bands, 569 irreducible k-points): 5 s on 4 vCPUs (AMD EPYC).", "Together these used 66 vCPU-minutes."]}}